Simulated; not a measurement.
{"formula": "CsOsTeO6", "space_group": "Imma", "property": "effective masses", "method": {"name": "r²SCAN without spin–orbit coupling or phonons, as the bare bands' conductivity masses, averaged over each edge's carriers at 300 K", "program": "The DFT code and BoltzTraP2 26.3.1", "known_error": "We have no test on magnets or on bands as narrow as its holes', whose masses depend strongly on the functional, and whose real carriers often hop as small polarons."}, "notes": ["A carrier's mass is the harmonic mean over directions.", "The distance to the next band is the least at one k-point, among the states within 0.1 eV of the edge.", "Spin–orbit coupling on its heavy atoms can change the masses markedly.", "The moments are held in their order, which a real crystal may have lost at 300 K. Another order, even of nearly the same energy, can halve or double a heavy mass.", "The remaining notes are on the crystal's structure and ground state.", "With spin–orbit coupling a gap in r²SCAN is usually too narrow, so it needn't be nearer the real one than the gap without.", "The magnetic orders were compared without spin–orbit coupling, which is strong on Os, and can change which is lowest.", "r²SCAN can choose the wrong magnetic order, or give one to a crystal that really has none."], "caution": "Some of these results are doubtful; see the notes after them.", "structure": {"cell": {"a": 7.208, "b": 7.234, "c": 10.198}, "sites": [["Cs", "4e", 0, 0.25, 0.619], ["Os", "4c", 0.25, 0.25, 0.25], ["Te", "4a", 0, 0, 0], ["O", "4e", 0, 0.25, 0.3052], ["O", "4e", 0, 0.25, 0.9282], ["O", "16j", 0.1957, 0.0546, 0.1216]], "relaxed_in": "r²SCAN", "starting_structure": "a calculated one from the Alexandria database"}, "values": {"electron_mass_mₑ": 1.2, "electron_masses_by_direction_mₑ": {"along c": 0.88, "along b": 1.2, "along a": 2.0}, "electron_density_of_states_mass_mₑ": 1.1, "effective_density_of_conduction_states_at_300_K_per_cm3": 2.9e+19, "distance_to_the_next_conduction_band_of_its_spin_eV": 0.39, "hole_mass_mₑ": 4.2, "hole_masses_by_direction_mₑ": {"along a": 2.6, "along c": 5.6, "along b": 6.6}, "hole_density_of_states_mass_mₑ": 7.6, "effective_density_of_valence_states_at_300_K_per_cm3": 5.3e+20, "distance_to_the_next_valence_band_of_its_spin_eV": 0.0}, "ground_state": {"method": "r²SCAN", "program": "dft", "energy_above_hull_meV_per_atom": 0, "magnetic_order": "antiferromagnetic"}, "notes_on_the_results": {"notes": ["The gap of these bands, 0.73 eV, is well under HSE06's, 1.86, so their edges may be other states than the real ones, or have other shapes.", "The magnetic cell is twice as large as the crystal's primitive cell. That folds the bands, so the next band can be the same one, brought from another wavevector.", "The remaining notes are on the crystal's structure and ground state.", "The ground state's band edges weren't searched for again with spin–orbit coupling, so its gap with that may be too wide.", "Without a U, the gap in r²SCAN of a compound with moments on an open d shell can be several times too narrow."]}, "run_times": {"this_property": ["r²SCAN single point with band energies, 5 runs (36 atoms, 72 k-points, spin-polarised): from 37 s (bands at 26 k-points) to 3.7 min (bands at 320 k-points) on 16 vCPUs (Intel Xeon), summing to 13 min.", "BoltzTraP2, band interpolation and Boltzmann transport (36 atoms, 20 bands, 390 irreducible k-points): 5 s on 4 vCPUs (AMD EPYC).", "Together these used 3.6 vCPU-hours."]}}